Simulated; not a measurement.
{"formula": "CaLa6Y5", "space_group": "C2/m", "property": "orbital make-up of the electronic states", "method": {"name": "r²SCAN, with Löwdin's projections of the states", "program": "our DFT code", "known_error": "In our tests on 61 crystals, our DFT code and VASP agreed within 0.05 eV on a centre and 1 point on a share nine times in ten, but another choice of orbitals often changes a share by 10 to 60% of itself, and typically moves a centre by 0.1 eV, or by 0.3 for an early metal's d and 0.7 for a metal's p."}, "notes": ["Our DFT code projects the states on free atoms' orbitals, made orthogonal by Löwdin's method, and our own script averages over energy, so counts and shares are approximate.", "The remaining notes are on the crystal's structure and ground state.", "r²SCAN can give a metal moments that are too large, or that the real one lacks, and can choose the wrong order."], "caution": "Some of these results are doubtful; see the notes after them.", "values": {"filled_shells": null, "shares_at_the_fermi_level_percent": null}, "structure": {"cell": {"a": 12.255, "b": 11.184, "c": 6.447, "beta": 100.12}, "sites": [["Ca", "2a", 0, 0, 0], ["La", "4i", 0.2512, 0, 0.7466], ["La", "8j", 0.2487, 0.3323, 0.7504], ["Y", "2d", 0, 0.5, 0.5], ["Y", "4g", 0, 0.3382, 0], ["Y", "4h", 0, 0.1723, 0.5]], "relaxed_in": "r²SCAN", "starting_structure": "a calculated one from the Alexandria database"}, "ground_state": {"method": "r²SCAN", "program": "our DFT code", "energy_above_hull_meV_per_atom": 41, "magnetic_order": "ferrimagnetic", "kind_of_order_is_decided_in_this_method": false}, "notes_on_the_results": {"notes": ["A run for this analysis departs from the ground state's: a moment differs by 0.39 μB. So one of the two isn't converged, or they are in different states. For that reason its figures, which follow, don't count as the crystal's values. Filled states per atom, of the shells that this analysis covers, with their centre, and in brackets their mean energies around the 10% and the 90% mark: La 5d, 2.5 electrons at −0.92 eV (−1.87 to −0.22); La 4f, 0.1 electrons at −0.50 eV (−1.26 to −0.08); Y 4d, 1.9 electrons at −0.80 eV (−1.71 to −0.19). Energies are from the Fermi level, and states are counted down to −12 eV, or −17 for La 5d and Y 4d. A shell may have gaps between its marks, and a little weight in a distant band can pull either one far out. The d shells of La and Y are wide enough to take in part of their neighbours' states, so their counts can be too high. The f shell of La is empty in the free atom, so what is counted in it is mixed in from other states, and depends much on the projection.", "A run for this analysis departs from the ground state's: a moment differs by 0.39 μB. So one of the two isn't converged, or they are in different states. For that reason its figures, which follow, don't count as the crystal's values. States at the Fermi level, per eV and per atom of each element: Ca 3d 0.443, La 5d 0.921, La 4f 0.110 and Y 4d 0.940. So the states there are 4% Ca 3d, 45% La 5d, 5% La 4f, 38% Y 4d and 8% in other orbitals. The d shells of Ca, La and Y are wide enough to take in part of their neighbours' states, so their shares can be too high. The f shell of La is empty in the free atom, so its share depends much on the projection. All the states, of both spins, per eV and atom: 1.030 at the Fermi level. Below it they average 1.146 over 0.3 eV and 1.357 over 1.5 eV, and above it 1.351 and 1.713. Within 1.5 eV of the Fermi level, and averaged over about 0.1 eV, that density is highest (2.01) at +0.95 eV. It is lowest (1.00) at the lower end of that range.", "The remaining notes are on the crystal's structure and ground state.", "In its magnetic order, a distortion shifts atoms by up to 0.02 Å, which is averaged out in the structure that is given."]}, "run_times": {"this_property": ["Our DFT code, r²SCAN single point with density of states, 2 runs (24 atoms, 90 k-points, 352-point k-mesh for the density of states, spin-polarised): 35 to 36 min each on 16 vCPUs (AMD EPYC).", "Our DFT code, r²SCAN single point with density of states, 6 runs (24 atoms, 352-point k-mesh for the density of states, spin-polarised): from 53 min (90 k-points) to 1.7 h (252 k-points) on 32 vCPUs, summing to 7.5 h.", "Together these used 260 vCPU-hours.", "Of these, the runs added for the analysis of the shells (methods run: r²SCAN) used 115 vCPU-hours.", "Of these, the runs added for the analysis of the Fermi level (methods run: r²SCAN) used 145 vCPU-hours.", "A calculation may also rest on runs that weren't added for it."]}}